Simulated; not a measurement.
{"formula": "Cs2LiAlSb2", "space_group": "Ibam", "property": "effective masses", "method": {"name": "r²SCAN+rVV10 without spin–orbit coupling or phonons, as the bare bands' conductivity masses, averaged over each edge's carriers at 300 K", "program": "The DFT code and BoltzTraP2 26.3.1", "known_error": "In our tests against HSE06 with spin–orbit coupling, r²SCAN's mean masses were 8% off for the electrons of 12 semiconductors and 13% off for the holes of nine, which were mostly too light."}, "notes": ["A carrier's mass is the harmonic mean over directions.", "The distance to the next band is the least at one k-point, among the states within 0.1 eV of the edge.", "Spin–orbit coupling on its heavy atoms can change the masses markedly.", "Coordinates of k are in the reciprocal axes of the conventional cell.", "The remaining notes are on the crystal's structure and ground state.", "The gap in r²SCAN+rVV10 is typically 20 to 30% too narrow, by our tests.", "With spin–orbit coupling a gap in r²SCAN+rVV10 is usually too narrow, so it needn't be nearer the real one than the gap without."], "structure": {"cell": {"a": 6.941, "b": 17.144, "c": 6.878}, "sites": [["Cs", "8j", 0.2301, 0.1743, 0], ["Li", "4a", 0, 0, 0.25], ["Al", "4b", 0.5, 0, 0.25], ["Sb", "8j", 0.2242, 0.4152, 0]], "relaxed_in": "r²SCAN+rVV10", "starting_structure": "a calculated one from the Open Quantum Materials Database"}, "values": {"electron_mass_mₑ": 0.55, "electron_masses_by_direction_mₑ": {"along a": 0.39, "along c": 0.44, "along b": 1.6}, "electron_density_of_states_mass_mₑ": 0.65, "effective_density_of_conduction_states_at_300_K_per_cm3": 1.3e+19, "conduction_bottom_at": "Γ", "distance_to_the_next_conduction_band_eV": 0.55, "hole_mass_mₑ": 1.3, "hole_masses_by_direction_mₑ": {"along a": 0.74, "along c": 1.2, "along b": 8.9}, "hole_density_of_states_mass_mₑ": 2.5, "effective_density_of_valence_states_at_300_K_per_cm3": 1e+20, "valence_top_at": "zone-boundary point k = (0, 1, 0)", "distance_to_the_next_valence_band_eV": 0.03}, "ground_state": {"method": "r²SCAN+rVV10", "program": "dft", "energy_above_hull_meV_per_atom": 0, "magnetic_order": "none"}, "run_times": {"this_property": ["r²SCAN+rVV10 single point with band energies (12 atoms, 24 k-points, bands at 26 k-points): 27 s on 4 vCPUs (Intel Xeon).", "r²SCAN+rVV10 single point with band energies, 5 runs (12 atoms, 24 k-points): from 9 s (bands at 164 k-points) to 26 s (bands at 320 k-points) on 16 vCPUs, summing to 81 s.", "BoltzTraP2, band interpolation and Boltzmann transport (12 atoms, 5 bands, 660 irreducible k-points): 11 s on 4 vCPUs (Intel Xeon).", "Together these used 24 vCPU-minutes."]}}